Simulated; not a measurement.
{"material": "amorphous Ti₁O₁.₂₂N₀.₅₂ on 4H-SiC", "family": "amorphous insulators on GaN and silicon carbide", "design": {"channel": "4H-SiC", "host": "Ti", "guest": null, "share": 0.1, "nitrogen": 0.3}, "what": "one periodic stack of amorphous Ti₁O₁.₂₂N₀.₅₂ and 4H-SiC(0001), with two interfaces", "formula": "Ti37C120H24N22O53Si120", "method": "Quenched from the melt with the learned potential PET-MAD, and partly relaxed in r²SCAN with the channel's inner planes held. The barriers use this stack's line-up, HSE06 edges for the channel, and dielectric-dependent PBE0 edges for the vibrating glass. The channel is two mirrored halves, whose backs are capped with hydrogen and face each other across a gap.", "check_against_measurements": {"summary": "Barriers for holes were compared with 18 photoemission values from three groups, mostly of simple oxides on GaN. A change of insulator within one group's values was 0.63 eV off, against 1.03 eV for predicting no change, but among the metal oxides alone it was hardly better than predicting no change. Barriers for electrons failed the same check (1.6 eV off, no better than no change), and oxynitrides, the interface's own dipole and the other properties are unchecked.", "properties": {"barrier for holes": {"bar": "missed, with an error in a change of 0.63 eV, where 0.5 was allowed and predicting no change gives 1.03", "least_change_taken_as_resolved": "0.65 eV"}}, "failed": {"barrier for electrons": "an error in a change of 1.63 eV, against a bar of 0.50 and 1.60 for predicting no change"}}, "known_limit": "Against 12 measured cases on GaN and SiC, ten of this method's conduction edges were within about 0.8 eV, as often high as low. MgO's was about 3 eV too low, and that of an oxide of Al and Ti 1.5 eV too high. So a change in the barrier for electrons between insulators was no better than predicting none.", "caveats": ["By our own rule, a cell is partly crystallised if its cations' strongest Bragg peak is over half a perfect crystal's. Glassy ones have 0.15 to 0.4 of it, and some lie between.", "The hybrid's gaps of these glasses can miss those of real films by about 2 eV either way. Silica's is 9.9 eV against a measured 8.9 (Afanas'ev and Stesmans, 2000), and MgO's barriers on GaN are 2.3 eV for holes and 0.1 for electrons, against a measured 1.2 and 2.8 (Supardan and colleagues, 2019)."], "quench_ps": 13.8, "partly_crystallised": false, "strongest_bragg_peak_of_the_cations": 0.382, "barriers_ev": {"electrons": -0.782, "holes": 0.73}, "r2scan_gap_at_one_k_point_ev": 1.512, "largest_force_left_ev_angstrom": 0.082, "structure_from_learned_potential": {"lattice_angstrom": [[9.228, 5.328, 0.0], [-9.228, 5.328, 0.0], [0.0, 0.0, 42.978]], "sites_fractional": [["Si", 0.0001, 0.5066, 0.6377], ["Si", 0.1663, 0.839, 0.6382], ["Si", 0.9998, 0.0044, 0.6383], ["Si", 0.1653, 0.3343, 0.6366], ["Si", 0.33, 0.6657, 0.637], ["Si", 0.3369, 0.1705, 0.639], ["Si", 0.5, 0.5027, 0.6373], ["Si", 0.6674, 0.8359, 0.6354], ["Si", 0.5038, 0.001, 0.6398], ["Si", 0.6689, 0.3369, 0.6403], ["Si", 0.8331, 0.6723, 0.6368], ["Si", 0.8308, 0.1664, 0.6383], ["C", 0.1667, 0.6714, 0.6228], ["C", 0.3374, 0.0033, 0.6246], ["C", 0.1684, 0.1686, 0.6233], ["C", 0.3319, 0.5002, 0.6224], ["C", 0.4985, 0.834, 0.6234], ["C", 0.5024, 0.3361, 0.6238], ["C", 0.6655, 0.6687, 0.6221], ["C", 0.8341, 0.0032, 0.6225], ["C", 0.6664, 0.1685, 0.624], ["C", 0.8324, 0.503, 0.6233], ["C", 0.0003, 0.8388, 0.6226], ["C", 0.9979, 0.3353, 0.6238], ["Si", 0.1664, 0.6676, 0.5791], ["Si", 0.3345, 0.0008, 0.5799], ["Si", 0.1672, 0.1667, 0.5793], ["Si", 0.333, 0.4997, 0.5788], ["Si", 0.4993, 0.8337, 0.5791], ["Si", 0.5006, 0.3335, 0.5797], ["Si", 0.6664, 0.6667, 0.5786], ["Si", 0.8338, 0.0007, 0.5789], ["Si", 0.6663, 0.167, 0.5798], ["Si", 0.8329, 0.5002, 0.5794], ["Si", 0.0002, 0.8345, 0.5791], ["Si", 0.9992, 0.3335, 0.5794], ["C", 0.1667, 0.5, 0.5645], ["C", 0.3333, 0.8333, 0.5645], ["C", 0.1667, 1.0, 0.5645], ["C", 0.3333, 0.3333, 0.5645], ["C", 0.5, 0.6667, 0.5645], ["C", 0.5, 0.1667, 0.5645], ["C", 0.6667, 0.5, 0.5645], ["C", 0.8333, 0.8333, 0.5645], ["C", 0.6667, 1.0, 0.5645], ["C", 0.8333, 0.3333, 0.5645], ["C", 0.0, 0.6667, 0.5645], ["C", 0.0, 0.1667, 0.5645], ["Si", 0.1667, 0.5, 0.5205], ["Si", 0.3333, 0.8333, 0.5205], ["Si", 0.1667, 1.0, 0.5205], ["Si", 0.3333, 0.3333, 0.5205], ["Si", 0.5, 0.6667, 0.5205], ["Si", 0.5, 0.1667, 0.5205], ["Si", 0.6667, 0.5, 0.5205], ["Si", 0.8333, 0.8333, 0.5205], ["Si", 0.6667, 1.0, 0.5205], ["Si", 0.8333, 0.3333, 0.5205], ["Si", 0.0, 0.6667, 0.5205], ["Si", 0.0, 0.1667, 0.5205], ["C", 0.1667, 0.6667, 0.5058], ["C", 0.3333, 0.0, 0.5058], ["C", 0.1667, 0.1667, 0.5058], ["C", 0.3333, 0.5, 0.5058], ["C", 0.5, 0.8333, 0.5058], ["C", 0.5, 0.3333, 0.5058], ["C", 0.6667, 0.6667, 0.5058], ["C", 0.8333, 0.0, 0.5058], ["C", 0.6667, 0.1667, 0.5058], ["C", 0.8333, 0.5, 0.5058], ["C", 0.0, 0.8333, 0.5058], ["C", 0.0, 0.3333, 0.5058], ["Si", 0.1667, 0.6667, 0.4619], ["Si", 0.3333, 0.0, 0.4619], ["Si", 0.1667, 0.1667, 0.4619], ["Si", 0.3333, 0.5, 0.4619], ["Si", 0.5, 0.8333, 0.4619], ["Si", 0.5, 0.3333, 0.4619], ["Si", 0.6667, 0.6667, 0.4619], ["Si", 0.8333, 0.0, 0.4619], ["Si", 0.6667, 0.1667, 0.4619], ["Si", 0.8333, 0.5, 0.4619], ["Si", 0.0, 0.8333, 0.4619], ["Si", 0.0, 0.3333, 0.4619], ["C", 1.0, 0.5, 0.4474], ["C", 0.1667, 0.8333, 0.4474], ["C", 0.0, 0.0, 0.4474], ["C", 0.1667, 0.3333, 0.4474], ["C", 0.3333, 0.6667, 0.4474], ["C", 0.3333, 0.1667, 0.4474], ["C", 0.5, 0.5, 0.4474], ["C", 0.6667, 0.8333, 0.4474], ["C", 0.5, 1.0, 0.4474], ["C", 0.6667, 0.3333, 0.4474], ["C", 0.8333, 0.6667, 0.4474], ["C", 0.8333, 0.1667, 0.4474], ["Si", 1.0, 0.5, 0.4033], ["Si", 0.1667, 0.8333, 0.4033], ["Si", 0.0, 0.0, 0.4033], ["Si", 0.1667, 0.3333, 0.4033], ["Si", 0.3333, 0.6667, 0.4033], ["Si", 0.3333, 0.1667, 0.4033], ["Si", 0.5, 0.5, 0.4033], ["Si", 0.6667, 0.8333, 0.4033], ["Si", 0.5, 1.0, 0.4033], ["Si", 0.6667, 0.3333, 0.4033], ["Si", 0.8333, 0.6667, 0.4033], ["Si", 0.8333, 0.1667, 0.4033], ["C", 0.1667, 0.6667, 0.3886], ["C", 0.3333, 0.0, 0.3886], ["C", 0.1667, 0.1667, 0.3886], ["C", 0.3333, 0.5, 0.3886], ["C", 0.5, 0.8333, 0.3886], ["C", 0.5, 0.3333, 0.3886], ["C", 0.6667, 0.6667, 0.3886], ["C", 0.8333, 0.0, 0.3886], ["C", 0.6667, 0.1667, 0.3886], ["C", 0.8333, 0.5, 0.3886], ["C", 0.0, 0.8333, 0.3886], ["C", 0.0, 0.3333, 0.3886], ["H", 0.1667, 0.6667, 0.3637], ["H", 0.3333, 0.0, 0.3637], ["H", 0.1667, 0.1667, 0.3637], ["H", 0.3333, 0.5, 0.3637], ["H", 0.5, 0.8333, 0.3637], ["H", 0.5, 0.3333, 0.3637], ["H", 0.6667, 0.6667, 0.3637], ["H", 0.8333, 0.0, 0.3637], ["H", 0.6667, 0.1667, 0.3637], ["H", 0.8333, 0.5, 0.3637], ["H", 0.0, 0.8333, 0.3637], ["H", 0.0, 0.3333, 0.3637], ["Si", 0.0022, 0.5017, 0.9976], ["Si", 0.1671, 0.8373, 0.9996], ["Si", 0.9995, 0.0032, 0.0024], ["Si", 0.165, 0.3315, 0.0006], ["Si", 0.3336, 0.6668, 0.9999], ["Si", 0.3336, 0.1717, 0.0029], ["Si", 0.5006, 0.5059, 0.9993], ["Si", 0.6695, 0.8373, 0.0004], ["Si", 0.4986, 0.0031, 0.0013], ["Si", 0.6613, 0.3333, 0.9988], ["Si", 0.8346, 0.6738, 0.9997], ["Si", 0.8278, 0.1657, 0.9997], ["C", 0.1675, 0.6693, 0.0137], ["C", 0.3327, 0.0024, 0.0153], ["C", 0.1659, 0.1683, 0.0161], ["C", 0.3317, 0.5001, 0.0148], ["C", 0.5004, 0.8352, 0.0139], ["C", 0.5007, 0.3394, 0.015], ["C", 0.6673, 0.6702, 0.0148], ["C", 0.8324, 0.0023, 0.0155], ["C", 0.6645, 0.1696, 0.0151], ["C", 0.8328, 0.5022, 0.0119], ["C", 0.0012, 0.836, 0.0152], ["C", 0.9977, 0.3331, 0.0137], ["Si", 0.1666, 0.6668, 0.058], ["Si", 0.3331, 0.0, 0.059], ["Si", 0.1664, 0.1672, 0.0594], ["Si", 0.333, 0.4999, 0.0585], ["Si", 0.5001, 0.8335, 0.0584], ["Si", 0.5007, 0.335, 0.0587], ["Si", 0.6668, 0.6672, 0.0586], ["Si", 0.8329, 0.0003, 0.059], ["Si", 0.6664, 0.1675, 0.0587], ["Si", 0.8332, 0.5001, 0.0574], ["Si", 0.0002, 0.8334, 0.0589], ["Si", 0.9995, 0.3334, 0.0581], ["C", 0.1667, 0.5, 0.0731], ["C", 0.3333, 0.8333, 0.0731], ["C", 0.1667, 1.0, 0.0731], ["C", 0.3333, 0.3333, 0.0731], ["C", 0.5, 0.6667, 0.0731], ["C", 0.5, 0.1667, 0.0731], ["C", 0.6667, 0.5, 0.0731], ["C", 0.8333, 0.8333, 0.0731], ["C", 0.6667, 1.0, 0.0731], ["C", 0.8333, 0.3333, 0.0731], ["C", 0.0, 0.6667, 0.0731], ["C", 0.0, 0.1667, 0.0731], ["Si", 0.1667, 0.5, 0.1172], ["Si", 0.3333, 0.8333, 0.1172], ["Si", 0.1667, 1.0, 0.1172], ["Si", 0.3333, 0.3333, 0.1172], ["Si", 0.5, 0.6667, 0.1172], ["Si", 0.5, 0.1667, 0.1172], ["Si", 0.6667, 0.5, 0.1172], ["Si", 0.8333, 0.8333, 0.1172], ["Si", 0.6667, 1.0, 0.1172], ["Si", 0.8333, 0.3333, 0.1172], ["Si", 0.0, 0.6667, 0.1172], ["Si", 0.0, 0.1667, 0.1172], ["C", 0.1667, 0.6667, 0.1318], ["C", 0.3333, 0.0, 0.1318], ["C", 0.1667, 0.1667, 0.1318], ["C", 0.3333, 0.5, 0.1318], ["C", 0.5, 0.8333, 0.1318], ["C", 0.5, 0.3333, 0.1318], ["C", 0.6667, 0.6667, 0.1318], ["C", 0.8333, 0.0, 0.1318], ["C", 0.6667, 0.1667, 0.1318], ["C", 0.8333, 0.5, 0.1318], ["C", 0.0, 0.8333, 0.1318], ["C", 0.0, 0.3333, 0.1318], ["Si", 0.1667, 0.6667, 0.1758], ["Si", 0.3333, 0.0, 0.1758], ["Si", 0.1667, 0.1667, 0.1758], ["Si", 0.3333, 0.5, 0.1758], ["Si", 0.5, 0.8333, 0.1758], ["Si", 0.5, 0.3333, 0.1758], ["Si", 0.6667, 0.6667, 0.1758], ["Si", 0.8333, 0.0, 0.1758], ["Si", 0.6667, 0.1667, 0.1758], ["Si", 0.8333, 0.5, 0.1758], ["Si", 0.0, 0.8333, 0.1758], ["Si", 0.0, 0.3333, 0.1758], ["C", 1.0, 0.5, 0.1903], ["C", 0.1667, 0.8333, 0.1903], ["C", 0.0, 0.0, 0.1903], ["C", 0.1667, 0.3333, 0.1903], ["C", 0.3333, 0.6667, 0.1903], ["C", 0.3333, 0.1667, 0.1903], ["C", 0.5, 0.5, 0.1903], ["C", 0.6667, 0.8333, 0.1903], ["C", 0.5, 1.0, 0.1903], ["C", 0.6667, 0.3333, 0.1903], ["C", 0.8333, 0.6667, 0.1903], ["C", 0.8333, 0.1667, 0.1903], ["Si", 1.0, 0.5, 0.2343], ["Si", 0.1667, 0.8333, 0.2343], ["Si", 0.0, 0.0, 0.2343], ["Si", 0.1667, 0.3333, 0.2343], ["Si", 0.3333, 0.6667, 0.2343], ["Si", 0.3333, 0.1667, 0.2343], ["Si", 0.5, 0.5, 0.2343], ["Si", 0.6667, 0.8333, 0.2343], ["Si", 0.5, 1.0, 0.2343], ["Si", 0.6667, 0.3333, 0.2343], ["Si", 0.8333, 0.6667, 0.2343], ["Si", 0.8333, 0.1667, 0.2343], ["C", 0.1667, 0.6667, 0.249], ["C", 0.3333, 0.0, 0.249], ["C", 0.1667, 0.1667, 0.249], ["C", 0.3333, 0.5, 0.249], ["C", 0.5, 0.8333, 0.249], ["C", 0.5, 0.3333, 0.249], ["C", 0.6667, 0.6667, 0.249], ["C", 0.8333, 0.0, 0.249], ["C", 0.6667, 0.1667, 0.249], ["C", 0.8333, 0.5, 0.249], ["C", 0.0, 0.8333, 0.249], ["C", 0.0, 0.3333, 0.249], ["H", 0.1667, 0.6667, 0.2739], ["H", 0.3333, 0.0, 0.2739], ["H", 0.1667, 0.1667, 0.2739], ["H", 0.3333, 0.5, 0.2739], ["H", 0.5, 0.8333, 0.2739], ["H", 0.5, 0.3333, 0.2739], ["H", 0.6667, 0.6667, 0.2739], ["H", 0.8333, 0.0, 0.2739], ["H", 0.6667, 0.1667, 0.2739], ["H", 0.8333, 0.5, 0.2739], ["H", 0.0, 0.8333, 0.2739], ["H", 0.0, 0.3333, 0.2739], ["N", 0.4683, 0.5876, 0.7729], ["N", 0.8963, 0.6848, 0.7897], ["Ti", 0.2663, 0.5651, 0.7665], ["Ti", 0.5075, 0.2104, 0.7101], ["N", 0.3243, 0.3541, 0.8514], ["Ti", 0.9088, 0.8531, 0.8111], ["O", 0.5057, 0.5288, 0.9617], ["Ti", 0.3938, 0.7552, 0.8767], ["O", 0.8823, 0.7539, 0.8502], ["O", 0.6146, 0.1322, 0.9119], ["O", 0.0345, 0.6084, 0.8437], ["Ti", 0.041, 0.6924, 0.765], ["N", 0.725, 0.7801, 0.7954], ["O", 0.8258, 0.1511, 0.6769], ["O", 0.8186, 0.0669, 0.7318], ["N", 0.0263, 0.2845, 0.8401], ["O", 0.162, 0.3344, 0.6756], ["N", 0.3488, 0.0344, 0.7317], ["N", 0.31, 0.0866, 0.9121], ["Ti", 0.8324, 0.1009, 0.8243], ["O", 0.6992, 0.1169, 0.8478], ["N", 0.3768, 0.8844, 0.8462], ["N", 0.3474, 0.5535, 0.9057], ["O", 0.3813, 0.7635, 0.7851], ["N", 0.1944, 0.8482, 0.7896], ["Ti", 0.1881, 0.0021, 0.7077], ["O", 0.8338, 0.9547, 0.8503], ["Ti", 0.6961, 0.7317, 0.864], ["Ti", 0.8473, 0.8445, 0.9352], ["Ti", 0.1529, 0.227, 0.8144], ["O", 0.7844, 0.4401, 0.8893], ["O", 0.6353, 0.5362, 0.8516], ["N", 0.0042, 0.5201, 0.6779], ["Ti", 0.7024, 0.6099, 0.7754], ["O", 0.6837, 0.2377, 0.7353], ["O", 0.5721, 0.4275, 0.791], ["O", 0.264, 0.5962, 0.8498], ["Ti", 0.7297, 0.1292, 0.7625], ["Ti", 0.3766, 0.9486, 0.7669], ["O", 0.8422, 0.7071, 0.9621], ["O", 0.2876, 0.4624, 0.7282], ["O", 0.9999, 0.011, 0.9643], ["Ti", 0.1646, 0.8522, 0.9191], ["O", 0.5509, 0.7558, 0.8552], ["Ti", 0.8417, 0.3751, 0.7071], ["Ti", 0.1708, 0.1289, 0.9358], ["O", 0.5103, 0.093, 0.7928], ["N", 0.4993, 0.5102, 0.6774], ["Ti", 0.2174, 0.7311, 0.8198], ["Ti", 0.8392, 0.5508, 0.8548], ["Ti", 0.4952, 0.659, 0.9326], ["Ti", 0.3877, 0.3821, 0.768], ["Ti", 0.6745, 0.0185, 0.9313], ["O", 0.1407, 0.1553, 0.7245], ["Ti", 0.4888, 0.3679, 0.8314], ["Ti", 0.3439, 0.3535, 0.7004], ["Ti", 0.9714, 0.4229, 0.8187], ["O", 0.7986, 0.1441, 0.9625], ["Ti", 0.1987, 0.4246, 0.8727], ["N", 0.1528, 0.847, 0.6777], ["Ti", 0.4918, 0.1528, 0.9377], ["O", 0.0472, 0.8266, 0.7317], ["O", 0.6948, 0.7143, 0.9077], ["N", 0.1022, 0.56, 0.7898], ["O", 0.5248, 0.9959, 0.6784], ["O", 0.4664, 0.2062, 0.853], ["O", 0.8637, 0.2543, 0.7907], ["O", 0.6791, 0.8451, 0.9616], ["N", 0.0209, 0.5011, 0.9583], ["O", 0.283, 0.7966, 0.9047], ["O", 0.8289, 0.0131, 0.912], ["Ti", 0.6449, 0.956, 0.7051], ["O", 0.5487, 0.9547, 0.7441], ["O", 0.3337, 0.1774, 0.965], ["O", 0.1665, 0.3201, 0.9619], ["O", 0.7921, 0.4083, 0.8264], ["O", 0.7092, 0.6116, 0.7337], ["O", 0.4958, 0.0094, 0.9626], ["O", 0.6125, 0.7839, 0.7271], ["O", 0.6877, 0.9879, 0.7939], ["O", 0.3279, 0.2366, 0.7999], ["O", 0.6702, 0.8376, 0.674], ["O", 0.2023, 0.3687, 0.7833], ["Ti", 0.9957, 0.1667, 0.7056], ["O", 0.9897, 0.06, 0.7999], ["Ti", 0.9873, 0.6929, 0.6979], ["Ti", 0.5171, 0.0697, 0.8355], ["N", 0.8291, 0.6856, 0.6766], ["O", 0.1242, 0.0619, 0.8504], ["O", 0.2048, 0.65, 0.7338], ["O", 0.6317, 0.3128, 0.9609], ["N", 0.3425, 0.1779, 0.6794], ["Ti", 0.1711, 0.5228, 0.7019], ["Ti", 0.936, 0.4955, 0.9173], ["Ti", 0.5725, 0.7934, 0.7714], ["O", 0.3134, 0.6469, 0.6748], ["O", 0.1705, 0.8504, 0.9618], ["O", 0.9992, 0.3386, 0.7199], ["N", 0.6767, 0.3308, 0.6802], ["N", 0.4545, 0.3315, 0.7314], ["N", 0.0629, 0.4375, 0.9019], ["Ti", 0.1757, 0.4792, 0.9381], ["O", 0.0011, 0.6838, 0.9082], ["O", 0.534, 0.8391, 0.9136], ["O", 0.9106, 0.5387, 0.7317], ["Ti", 0.2816, 0.1736, 0.8735], ["Ti", 0.6605, 0.6654, 0.6983], ["Ti", 0.9806, 0.0518, 0.8832], ["N", 0.1535, 0.2225, 0.9001], ["N", 0.0241, 0.9408, 0.911], ["O", 0.3389, 0.654, 0.9616], ["O", 0.0022, 0.0253, 0.6764]]}, "structure_after_r2scan": {"lattice_angstrom": [[9.228, 5.328, 0.0], [-9.228, 5.328, 0.0], [0.0, 0.0, 42.978]], "sites_fractional": [["Si", 0.9998, 0.503, 0.6374], ["Si", 0.165, 0.8354, 0.638], ["Si", 0.9984, 0.0014, 0.6378], ["Si", 0.1651, 0.3314, 0.6363], ["Si", 0.3292, 0.6628, 0.637], ["Si", 0.3359, 0.1662, 0.6388], ["Si", 0.4986, 0.499, 0.6373], ["Si", 0.6666, 0.8328, 0.6354], ["Si", 0.5037, 0.9981, 0.6396], ["Si", 0.6677, 0.3329, 0.6396], ["Si", 0.8325, 0.6689, 0.6365], ["Si", 0.831, 0.1648, 0.6379], ["C", 0.1662, 0.6687, 0.6228], ["C", 0.3366, 0.9998, 0.6245], ["C", 0.1678, 0.1658, 0.6233], ["C", 0.3316, 0.498, 0.6225], ["C", 0.4979, 0.8311, 0.6235], ["C", 0.5011, 0.3329, 0.6237], ["C", 0.6647, 0.6658, 0.6222], ["C", 0.8327, 0.0005, 0.6225], ["C", 0.6659, 0.1657, 0.6237], ["C", 0.8321, 0.5001, 0.6232], ["C", 0.9994, 0.836, 0.6225], ["C", 0.9984, 0.333, 0.6235], ["Si", 0.1663, 0.6672, 0.5791], ["Si", 0.3343, 0.0, 0.5798], ["Si", 0.1671, 0.1663, 0.5793], ["Si", 0.333, 0.4994, 0.5788], ["Si", 0.4992, 0.8331, 0.5792], ["Si", 0.5003, 0.333, 0.5796], ["Si", 0.6662, 0.6661, 0.5786], ["Si", 0.8334, 0.0002, 0.5789], ["Si", 0.6662, 0.1664, 0.5796], ["Si", 0.8328, 0.4996, 0.5793], ["Si", 0.9999, 0.834, 0.579], ["Si", 0.9993, 0.3332, 0.5792], ["C", 0.1667, 0.5, 0.5645], ["C", 0.3333, 0.8333, 0.5645], ["C", 0.1667, 1.0, 0.5645], ["C", 0.3333, 0.3333, 0.5645], ["C", 0.5, 0.6667, 0.5645], ["C", 0.5, 0.1667, 0.5645], ["C", 0.6667, 0.5, 0.5645], ["C", 0.8333, 0.8333, 0.5645], ["C", 0.6667, 1.0, 0.5645], ["C", 0.8333, 0.3333, 0.5645], ["C", 0.0, 0.6667, 0.5645], ["C", 0.0, 0.1667, 0.5645], ["Si", 0.1667, 0.5, 0.5205], ["Si", 0.3333, 0.8333, 0.5205], ["Si", 0.1667, 1.0, 0.5205], ["Si", 0.3333, 0.3333, 0.5205], ["Si", 0.5, 0.6667, 0.5205], ["Si", 0.5, 0.1667, 0.5205], ["Si", 0.6667, 0.5, 0.5205], ["Si", 0.8333, 0.8333, 0.5205], ["Si", 0.6667, 1.0, 0.5205], ["Si", 0.8333, 0.3333, 0.5205], ["Si", 0.0, 0.6667, 0.5205], ["Si", 0.0, 0.1667, 0.5205], ["C", 0.1667, 0.6667, 0.5058], ["C", 0.3333, 0.0, 0.5058], ["C", 0.1667, 0.1667, 0.5058], ["C", 0.3333, 0.5, 0.5058], ["C", 0.5, 0.8333, 0.5058], ["C", 0.5, 0.3333, 0.5058], ["C", 0.6667, 0.6667, 0.5058], ["C", 0.8333, 0.0, 0.5058], ["C", 0.6667, 0.1667, 0.5058], ["C", 0.8333, 0.5, 0.5058], ["C", 0.0, 0.8333, 0.5058], ["C", 0.0, 0.3333, 0.5058], ["Si", 0.1667, 0.6667, 0.4619], ["Si", 0.3333, 0.0, 0.4619], ["Si", 0.1667, 0.1667, 0.4619], ["Si", 0.3333, 0.5, 0.4619], ["Si", 0.5, 0.8333, 0.4619], ["Si", 0.5, 0.3333, 0.4619], ["Si", 0.6667, 0.6667, 0.4619], ["Si", 0.8333, 0.0, 0.4619], ["Si", 0.6667, 0.1667, 0.4619], ["Si", 0.8333, 0.5, 0.4619], ["Si", 0.0, 0.8333, 0.4619], ["Si", 0.0, 0.3333, 0.4619], ["C", 1.0, 0.5, 0.4474], ["C", 0.1667, 0.8333, 0.4474], ["C", 0.0, 0.0, 0.4474], ["C", 0.1667, 0.3333, 0.4474], ["C", 0.3333, 0.6667, 0.4474], ["C", 0.3333, 0.1667, 0.4474], ["C", 0.5, 0.5, 0.4474], ["C", 0.6667, 0.8333, 0.4474], ["C", 0.5, 1.0, 0.4474], ["C", 0.6667, 0.3333, 0.4474], ["C", 0.8333, 0.6667, 0.4474], ["C", 0.8333, 0.1667, 0.4474], ["Si", 1.0, 0.5, 0.4033], ["Si", 0.1667, 0.8333, 0.4033], ["Si", 0.0, 0.0, 0.4033], ["Si", 0.1667, 0.3333, 0.4033], ["Si", 0.3333, 0.6667, 0.4033], ["Si", 0.3333, 0.1667, 0.4033], ["Si", 0.5, 0.5, 0.4033], ["Si", 0.6667, 0.8333, 0.4033], ["Si", 0.5, 1.0, 0.4033], ["Si", 0.6667, 0.3333, 0.4033], ["Si", 0.8333, 0.6667, 0.4033], ["Si", 0.8333, 0.1667, 0.4033], ["C", 0.1667, 0.6667, 0.3886], ["C", 0.3333, 0.0, 0.3886], ["C", 0.1667, 0.1667, 0.3886], ["C", 0.3333, 0.5, 0.3886], ["C", 0.5, 0.8333, 0.3886], ["C", 0.5, 0.3333, 0.3886], ["C", 0.6667, 0.6667, 0.3886], ["C", 0.8333, 0.0, 0.3886], ["C", 0.6667, 0.1667, 0.3886], ["C", 0.8333, 0.5, 0.3886], ["C", 0.0, 0.8333, 0.3886], ["C", 0.0, 0.3333, 0.3886], ["H", 0.1667, 0.6667, 0.3637], ["H", 0.3333, 0.0, 0.3637], ["H", 0.1667, 0.1667, 0.3637], ["H", 0.3333, 0.5, 0.3637], ["H", 0.5, 0.8333, 0.3637], ["H", 0.5, 0.3333, 0.3637], ["H", 0.6667, 0.6667, 0.3637], ["H", 0.8333, 0.0, 0.3637], ["H", 0.6667, 0.1667, 0.3637], ["H", 0.8333, 0.5, 0.3637], ["H", 0.0, 0.8333, 0.3637], ["H", 0.0, 0.3333, 0.3637], ["Si", 0.0028, 0.4986, 0.9978], ["Si", 0.1674, 0.8343, 0.9994], ["Si", 0.0001, 0.0003, 0.0022], ["Si", 0.1661, 0.3292, 0.0007], ["Si", 0.3348, 0.6643, 0.9999], ["Si", 0.3347, 0.1691, 0.0022], ["Si", 0.5018, 0.5032, 0.9996], ["Si", 0.67, 0.8345, 0.0006], ["Si", 0.4994, 0.9999, 0.0013], ["Si", 0.6617, 0.3299, 0.9985], ["Si", 0.8349, 0.6704, 0.9998], ["Si", 0.8288, 0.1631, 0.9996], ["C", 0.1683, 0.6672, 0.0135], ["C", 0.3333, 1.0, 0.0149], ["C", 0.1669, 0.1657, 0.0157], ["C", 0.3327, 0.4981, 0.0148], ["C", 0.501, 0.8327, 0.0139], ["C", 0.5013, 0.3365, 0.0147], ["C", 0.6682, 0.668, 0.0149], ["C", 0.8334, 0.0002, 0.0153], ["C", 0.6654, 0.1669, 0.0149], ["C", 0.8331, 0.4993, 0.0117], ["C", 0.0018, 0.8336, 0.0151], ["C", 0.9983, 0.3304, 0.0138], ["Si", 0.1668, 0.6665, 0.058], ["Si", 0.3331, 0.9997, 0.0588], ["Si", 0.1666, 0.1667, 0.0592], ["Si", 0.3331, 0.4995, 0.0585], ["Si", 0.5001, 0.833, 0.0585], ["Si", 0.5006, 0.3344, 0.0586], ["Si", 0.667, 0.6669, 0.0586], ["Si", 0.8331, 1.0, 0.0589], ["Si", 0.6665, 0.1671, 0.0586], ["Si", 0.8331, 0.4995, 0.0574], ["Si", 0.0003, 0.8331, 0.0587], ["Si", 0.9993, 0.3327, 0.058], ["C", 0.1667, 0.5, 0.0731], ["C", 0.3333, 0.8333, 0.0731], ["C", 0.1667, 1.0, 0.0731], ["C", 0.3333, 0.3333, 0.0731], ["C", 0.5, 0.6667, 0.0731], ["C", 0.5, 0.1667, 0.0731], ["C", 0.6667, 0.5, 0.0731], ["C", 0.8333, 0.8333, 0.0731], ["C", 0.6667, 1.0, 0.0731], ["C", 0.8333, 0.3333, 0.0731], ["C", 0.0, 0.6667, 0.0731], ["C", 0.0, 0.1667, 0.0731], ["Si", 0.1667, 0.5, 0.1172], ["Si", 0.3333, 0.8333, 0.1172], ["Si", 0.1667, 1.0, 0.1172], ["Si", 0.3333, 0.3333, 0.1172], ["Si", 0.5, 0.6667, 0.1172], ["Si", 0.5, 0.1667, 0.1172], ["Si", 0.6667, 0.5, 0.1172], ["Si", 0.8333, 0.8333, 0.1172], ["Si", 0.6667, 1.0, 0.1172], ["Si", 0.8333, 0.3333, 0.1172], ["Si", 0.0, 0.6667, 0.1172], ["Si", 0.0, 0.1667, 0.1172], ["C", 0.1667, 0.6667, 0.1318], ["C", 0.3333, 0.0, 0.1318], ["C", 0.1667, 0.1667, 0.1318], ["C", 0.3333, 0.5, 0.1318], ["C", 0.5, 0.8333, 0.1318], ["C", 0.5, 0.3333, 0.1318], ["C", 0.6667, 0.6667, 0.1318], ["C", 0.8333, 0.0, 0.1318], ["C", 0.6667, 0.1667, 0.1318], ["C", 0.8333, 0.5, 0.1318], ["C", 0.0, 0.8333, 0.1318], ["C", 0.0, 0.3333, 0.1318], ["Si", 0.1667, 0.6667, 0.1758], ["Si", 0.3333, 0.0, 0.1758], ["Si", 0.1667, 0.1667, 0.1758], ["Si", 0.3333, 0.5, 0.1758], ["Si", 0.5, 0.8333, 0.1758], ["Si", 0.5, 0.3333, 0.1758], ["Si", 0.6667, 0.6667, 0.1758], ["Si", 0.8333, 0.0, 0.1758], ["Si", 0.6667, 0.1667, 0.1758], ["Si", 0.8333, 0.5, 0.1758], ["Si", 0.0, 0.8333, 0.1758], ["Si", 0.0, 0.3333, 0.1758], ["C", 1.0, 0.5, 0.1903], ["C", 0.1667, 0.8333, 0.1903], ["C", 0.0, 0.0, 0.1903], ["C", 0.1667, 0.3333, 0.1903], ["C", 0.3333, 0.6667, 0.1903], ["C", 0.3333, 0.1667, 0.1903], ["C", 0.5, 0.5, 0.1903], ["C", 0.6667, 0.8333, 0.1903], ["C", 0.5, 1.0, 0.1903], ["C", 0.6667, 0.3333, 0.1903], ["C", 0.8333, 0.6667, 0.1903], ["C", 0.8333, 0.1667, 0.1903], ["Si", 1.0, 0.5, 0.2343], ["Si", 0.1667, 0.8333, 0.2343], ["Si", 0.0, 0.0, 0.2343], ["Si", 0.1667, 0.3333, 0.2343], ["Si", 0.3333, 0.6667, 0.2343], ["Si", 0.3333, 0.1667, 0.2343], ["Si", 0.5, 0.5, 0.2343], ["Si", 0.6667, 0.8333, 0.2343], ["Si", 0.5, 1.0, 0.2343], ["Si", 0.6667, 0.3333, 0.2343], ["Si", 0.8333, 0.6667, 0.2343], ["Si", 0.8333, 0.1667, 0.2343], ["C", 0.1667, 0.6667, 0.249], ["C", 0.3333, 0.0, 0.249], ["C", 0.1667, 0.1667, 0.249], ["C", 0.3333, 0.5, 0.249], ["C", 0.5, 0.8333, 0.249], ["C", 0.5, 0.3333, 0.249], ["C", 0.6667, 0.6667, 0.249], ["C", 0.8333, 0.0, 0.249], ["C", 0.6667, 0.1667, 0.249], ["C", 0.8333, 0.5, 0.249], ["C", 0.0, 0.8333, 0.249], ["C", 0.0, 0.3333, 0.249], ["H", 0.1667, 0.6667, 0.2739], ["H", 0.3333, 0.0, 0.2739], ["H", 0.1667, 0.1667, 0.2739], ["H", 0.3333, 0.5, 0.2739], ["H", 0.5, 0.8333, 0.2739], ["H", 0.5, 0.3333, 0.2739], ["H", 0.6667, 0.6667, 0.2739], ["H", 0.8333, 0.0, 0.2739], ["H", 0.6667, 0.1667, 0.2739], ["H", 0.8333, 0.5, 0.2739], ["H", 0.0, 0.8333, 0.2739], ["H", 0.0, 0.3333, 0.2739], ["N", 0.4713, 0.568, 0.7729], ["N", 0.9003, 0.6645, 0.7887], ["Ti", 0.2711, 0.5462, 0.7659], ["Ti", 0.508, 0.199, 0.7087], ["N", 0.3254, 0.3371, 0.8506], ["Ti", 0.9121, 0.83, 0.8102], ["O", 0.5096, 0.5243, 0.962], ["Ti", 0.4, 0.747, 0.8756], ["O", 0.8835, 0.7331, 0.8494], ["O", 0.6155, 0.1209, 0.9119], ["O", 0.037, 0.5903, 0.8428], ["Ti", 0.0442, 0.6693, 0.7637], ["N", 0.7292, 0.7584, 0.7949], ["O", 0.8291, 0.1567, 0.6765], ["O", 0.8146, 0.0544, 0.7304], ["N", 0.0222, 0.2608, 0.8392], ["O", 0.1632, 0.3291, 0.6754], ["N", 0.3476, 0.0218, 0.7315], ["N", 0.3095, 0.0677, 0.9117], ["Ti", 0.8386, 0.0812, 0.8234], ["O", 0.6977, 0.0922, 0.8461], ["N", 0.3822, 0.8693, 0.8451], ["N", 0.3521, 0.5345, 0.9065], ["O", 0.3853, 0.7458, 0.7842], ["N", 0.1972, 0.8286, 0.789], ["Ti", 0.1855, 0.9891, 0.7083], ["O", 0.8359, 0.9352, 0.8504], ["Ti", 0.699, 0.7144, 0.8644], ["Ti", 0.8493, 0.8376, 0.9358], ["Ti", 0.1572, 0.2074, 0.8145], ["O", 0.7852, 0.4168, 0.8892], ["O", 0.6378, 0.5174, 0.8527], ["N", 0.0028, 0.5127, 0.6777], ["Ti", 0.7062, 0.5888, 0.7748], ["O", 0.6821, 0.2221, 0.7336], ["O", 0.5742, 0.4069, 0.7914], ["O", 0.2685, 0.5819, 0.8507], ["Ti", 0.724, 0.1149, 0.7629], ["Ti", 0.3779, 0.9337, 0.7657], ["O", 0.8427, 0.6996, 0.962], ["O", 0.2861, 0.4531, 0.7278], ["O", 1.0, 0.0043, 0.9638], ["Ti", 0.1615, 0.8323, 0.9184], ["O", 0.5537, 0.7368, 0.8548], ["Ti", 0.8401, 0.3602, 0.7058], ["Ti", 0.1716, 0.1119, 0.9355], ["O", 0.5218, 0.0775, 0.7913], ["N", 0.4963, 0.5004, 0.6777], ["Ti", 0.2181, 0.7116, 0.8192], ["Ti", 0.8414, 0.5311, 0.8549], ["Ti", 0.5009, 0.6522, 0.9329], ["Ti", 0.3923, 0.3609, 0.7687], ["Ti", 0.6774, 0.0096, 0.9317], ["O", 0.1414, 0.1466, 0.7239], ["Ti", 0.4914, 0.3519, 0.8319], ["Ti", 0.3423, 0.3415, 0.7003], ["Ti", 0.9732, 0.402, 0.8186], ["O", 0.8017, 0.1406, 0.9621], ["Ti", 0.2132, 0.4177, 0.8749], ["N", 0.149, 0.8387, 0.6777], ["Ti", 0.4945, 0.1448, 0.9376], ["O", 0.0502, 0.8124, 0.7322], ["O", 0.6958, 0.7047, 0.9082], ["N", 0.1068, 0.54, 0.7899], ["O", 0.5253, 0.9937, 0.6784], ["O", 0.4678, 0.1888, 0.8528], ["O", 0.862, 0.2382, 0.7899], ["O", 0.6782, 0.8405, 0.9615], ["N", 0.0231, 0.4954, 0.9582], ["O", 0.277, 0.7743, 0.9037], ["O", 0.8309, 0.0055, 0.9116], ["Ti", 0.641, 0.9453, 0.7051], ["O", 0.5444, 0.9389, 0.7432], ["O", 0.3365, 0.1722, 0.9641], ["O", 0.1693, 0.3192, 0.962], ["O", 0.794, 0.3885, 0.8268], ["O", 0.7106, 0.5999, 0.7332], ["O", 0.4973, 0.0017, 0.9624], ["O", 0.6097, 0.7702, 0.727], ["O", 0.6963, 0.9694, 0.7915], ["O", 0.3284, 0.2119, 0.8], ["O", 0.6686, 0.8298, 0.6741], ["O", 0.209, 0.351, 0.7836], ["Ti", 0.9942, 0.1576, 0.7053], ["O", 0.9929, 0.0407, 0.8], ["Ti", 0.984, 0.6815, 0.6977], ["Ti", 0.5213, 0.0559, 0.8345], ["N", 0.8285, 0.6765, 0.6765], ["O", 0.1277, 0.0441, 0.8507], ["O", 0.2024, 0.6366, 0.7348], ["O", 0.6342, 0.3058, 0.9606], ["N", 0.3424, 0.1692, 0.6795], ["Ti", 0.1712, 0.515, 0.7016], ["Ti", 0.9346, 0.4777, 0.9175], ["Ti", 0.5746, 0.774, 0.7712], ["O", 0.3112, 0.6423, 0.6749], ["O", 0.169, 0.8438, 0.9613], ["O", 0.0005, 0.3299, 0.7196], ["N", 0.6741, 0.3236, 0.6798], ["N", 0.4556, 0.3208, 0.7308], ["N", 0.0678, 0.4262, 0.9025], ["Ti", 0.1791, 0.4767, 0.9393], ["O", 0.9963, 0.6646, 0.9069], ["O", 0.5344, 0.829, 0.9129], ["O", 0.9099, 0.5245, 0.7317], ["Ti", 0.2833, 0.1566, 0.8738], ["Ti", 0.659, 0.6548, 0.6981], ["Ti", 0.981, 0.0376, 0.8829], ["N", 0.1566, 0.2066, 0.9003], ["N", 0.0206, 0.9238, 0.9103], ["O", 0.3419, 0.6504, 0.9614], ["O", 0.998, 0.0184, 0.676]]}, "definitions": "The barrier for holes is the channel's valence edge less the insulator's, and that for electrons is the insulator's conduction edge less the channel's. By our own rule, the glass's valence edge passes over one filled level for every 20 anions, which in oxides usually puts it 0.2 to 0.7 eV under the highest, and with nitrogen can put it further. Its conduction edge passes over up to as many empty levels that are spread over fewer than ten atoms.", "run_times": ["r²SCAN and HSE06 on the channel's crystal (8 atoms): 8 s on 16 vCPUs (Intel Xeon).", "melt, quench and vibrations of the glass with PET-MAD, 6 runs (107 atoms): 1,959 to 2,448 s each on 4 vCPUs (AMD EPYC).", "r²SCAN relaxation of the glass in the DFT code, 6 runs (107 atoms): 174 to 356 s each on 16 vCPUs (AMD EPYC).", "levels of the glass in the DFT code, once with HSE06 and twice with dielectric-dependent PBE0, 6 runs (107 atoms): 289 to 565 s each on 16 vCPUs (AMD EPYC).", "melt and quench of the insulator on the channel with PET-MAD, 10 runs (280 atoms): 668 to 1,707 s each on 16 vCPUs (AMD EPYC, Intel Xeon).", "r²SCAN relaxation of the stack in the DFT code, 10 runs (376 atoms): 231 to 382 s each on 16 vCPUs (AMD EPYC, Intel Xeon)."]}